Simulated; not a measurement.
{"formula": "FeB", "space_group": "Pnma", "property": "the elastic constants, and the bulk, shear and Young's moduli", "method": {"name": "small strains, starting from the crystal as relaxed in optB86b-vdW", "program": "VASP 6.6.1", "run_in": "optB86b-vdW", "as_run": ["VASP strained the relaxed crystal, in optB86b-vdW."], "in_general": "The cell is strained slightly along each independent direction, its atoms are relaxed, and the elastic constants are read from the stresses, in the ground state's own method and magnetic order. The moduli are Hill's means for a dense polycrystal at 0 K. They say how a perfect crystal gives at first, and nothing of when it yields or breaks. Our DFT code, VASP or ABINIT gives the forces and stresses, and our own scripts fit the constants to them. Outside our DFT code they also relax the atoms, and they correct VASP's stress for its cutoff."}, "notes": ["VASP strained the relaxed crystal, in optB86b-vdW."], "values": {"bulk_modulus_in_GPa": 296, "shear_modulus_in_GPa": 139, "Young's_modulus_in_GPa": 361}, "structure": {"cell": {"a": 5.389, "b": 2.938, "c": 3.977}, "sites": [["Fe", "4c", 0.1778, 0.25, 0.1201], ["B", "4c", 0.035, 0.25, 0.6202]], "relaxed_in": "optB86b-vdW", "starting_structure": "a measured one from the Crystallography Open Database"}, "notes_on_the_results": {"notes": ["Elastic constants in GPa (atoms relaxed under strains of about 2%, x along a and y in the plane of a and b): C₁₁ = 381, C₁₂ = 259, C₁₃ = 194, C₂₂ = 439, C₂₃ = 218, C₃₃ = 521, C₄₄ = 205, C₅₅ = 116, C₆₆ = 198.", "A polycrystal, by Hill's mean: bulk modulus 296 GPa, shear modulus 139 GPa, Young's modulus 361 GPa, Poisson's ratio 0.30."]}, "run_times": {"this_calculation": ["The learned potential PET-OMat, finite-difference Hessian to precondition DFT's relaxation, 7 runs (8 atoms): 10 to 12 s each on 4 vCPUs (AMD EPYC), summing to 78 s.", "VASP, optB86b-vdW relaxation in a fixed cell for the elastic constants, 7 runs (8 atoms, 5,083 k-points, spin-polarised): from 22 min (2 steps) to 2.6 h (3 steps) on 16 vCPUs (AMD EPYC), summing to 13 h.", "Together these used 200 vCPU-hours."]}}